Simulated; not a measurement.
{"material": "amorphous Al₅₄Hf₄₆ oxynitride with 31% N", "nominal_atomic_percent": {"Al": 21.62, "Hf": 18.42, "N": 18.59, "O": 41.38}, "how_its_cells_were_made": "The learned potential PET-MAD-S 1.6 cooled 6 melts of about 100 atoms (starting temperature 4000 to 4400 K) at 89 to 98 K/ps, with its pressure corrected to DFT's, to 45% of their starting temperature, and then to 300 K in a few ps. VASP, in r²SCAN+rVV10 without spin, then relaxed each glass's atoms and volume at 0 K. Springs kept the hot anions from pairing. So fast a quench leaves more disorder than a real glass has, and the composition may really crystallise or unmix.", "cell": "Number 6 of 6. One cell's values scatter about the glass's.", "atoms_in_the_cell": {"Al": 21, "Hf": 19, "N": 19, "O": 41}, "structure": {"method": "A learned potential's quench, last relaxed in r²SCAN+rVV10 by our DFT code.", "cubic_cell_side_angstrom": 10.552, "positions_angstrom": {"Al": [[9.92, 8.43, 2.29], [7.08, 7.68, 7.58], [3.45, 1.73, 0.96], [7.29, 0.09, 6.59], [2.03, 5.19, 4.89], [4.9, 5.69, 4.42], [2.85, 1.73, 8.81], [0.26, 0.42, 7.51], [6.24, 1.02, 0.73], [8.38, 1.67, 8.66], [0.5, 7.12, 7.68], [9.43, 9.03, 5.51], [7.17, 7.83, 0.27], [5.82, 5.16, 8.82], [4.15, 0.47, 5.97], [7.79, 4.16, 3.44], [5.54, 8.71, 2.01], [1.94, 8.93, 5.8], [5.66, 1.86, 8.67], [9.25, 9.19, 9.62], [3.7, 7.38, 0.21]], "Hf": [[0.5, 3.93, 2.34], [1.43, 9.66, 10.31], [4.18, 3.06, 3.59], [0.16, 3.87, 7.55], [9.53, 0.9, 1.85], [9.72, 5.67, 4.9], [0.42, 6.56, 0.07], [4.0, 7.25, 6.78], [1.81, 0.5, 3.27], [5.11, 9.66, 9.34], [9.35, 2.3, 5.1], [2.9, 4.66, 9.61], [7.15, 7.74, 4.41], [7.04, 4.04, 6.31], [6.93, 0.74, 3.92], [2.39, 7.22, 3.03], [5.82, 5.34, 1.25], [8.53, 3.86, 0.11], [3.96, 3.64, 6.83]], "N": [[3.95, 5.54, 7.99], [9.59, 3.93, 3.68], [3.24, 6.54, 4.82], [2.41, 6.12, 0.38], [7.59, 5.7, 4.44], [5.84, 3.52, 7.92], [9.14, 4.17, 6.26], [8.62, 0.23, 4.86], [7.69, 8.75, 6.22], [0.27, 8.28, 9.21], [4.54, 4.94, 2.76], [3.98, 1.63, 7.35], [1.02, 5.71, 3.43], [4.45, 1.03, 9.97], [6.15, 9.56, 0.52], [7.31, 2.69, 4.41], [5.19, 4.09, 5.27], [10.0, 5.1, 0.94], [7.22, 2.02, 10.03]], "O": [[7.8, 8.22, 9.15], [5.01, 1.74, 2.0], [5.39, 7.02, 10.35], [9.26, 7.98, 3.9], [3.4, 0.99, 4.42], [9.26, 0.08, 8.34], [5.53, 7.12, 5.34], [2.14, 3.38, 8.04], [0.56, 5.62, 8.74], [6.38, 0.21, 8.17], [10.53, 10.0, 2.77], [5.85, 0.44, 5.58], [2.01, 7.65, 7.02], [2.56, 2.74, 10.33], [1.97, 8.98, 4.02], [9.99, 2.59, 1.07], [7.58, 0.79, 1.97], [0.94, 8.04, 1.5], [1.55, 0.46, 8.76], [2.71, 3.59, 4.99], [2.34, 0.25, 1.33], [9.46, 3.1, 8.96], [2.52, 2.6, 2.4], [6.14, 9.32, 3.49], [5.39, 8.22, 7.88], [0.9, 5.26, 6.2], [0.45, 9.82, 6.17], [7.27, 4.05, 1.79], [3.53, 9.42, 6.28], [3.24, 8.8, 9.83], [6.86, 5.93, 7.49], [7.91, 1.85, 6.94], [3.92, 8.03, 1.88], [0.25, 1.75, 3.49], [7.26, 5.33, 10.07], [4.78, 4.45, 10.31], [0.2, 1.96, 6.68], [6.61, 7.21, 1.98], [8.89, 8.16, 0.85], [9.97, 7.38, 6.3], [10.06, 10.4, 0.21]]}}, "density": {"method": "The volume that VASP's r²SCAN+rVV10 gave after the learned potential's quench.", "known_error": "It was 4% from the measured density (root mean square) in 45 oxide glasses and dense films.", "g_per_cm3": 6.9}, "thermal_conductivity": {"method": "Calculated by the harmonic theory of Allen and Feldman, in r²SCAN+rVV10 without spin, by our plane-wave PAW DFT code. That relaxed the cell's atoms again at its volume, to 0.003 eV/Å, and found its force constants by perturbation theory, at 500 eV and Γ. They were interpolated to 4×4×4 wavevectors, with the long-ranged forces of the Born charges. A mode's diffusivity sums its couplings to the others by the heat flux, and we gave that sum's delta function a Gaussian's standard deviation of 1.3 meV, which is four spacings of the lower half of the modes. The modes have Bose–Einstein statistics, and the structure is frozen at every temperature. Anharmonicity, the long free paths of sound waves, any electrons' heat and a film's interfaces are left out.", "known_error": "It usually reads low, and it failed its check on films. For about 55 bulk oxide glasses at room temperature, it gave a median 0.8 of the measured value, and 0.65 to 1.1 for eight in ten. About a quarter of those were measured as diffusivities, which we multiplied by our own heat capacities. For 19 oxide and nitride films the median was 0.8 too, but that range was 0.5 to 1.6, and it predicted the changes between one laboratory's films no better than assuming none. In–Zn and In–Ga–Zn oxides read 0.45 to 0.75, and no oxide of Hf or Zr could be checked. Other temperatures are nearly unchecked, and the cold values can be much lower still, as Si₃N₄'s was at 100 K.", "at_300_k_w_per_m_k": 0.841, "along_x_y_and_z_at_300_k_w_per_m_k": [0.85, 0.803, 0.872], "by_temperature_w_per_m_k": {"100 K": 0.36, "150 K": 0.526, "200 K": 0.661, "250 K": 0.764, "300 K": 0.841, "400 K": 0.943, "500 K": 1.0, "600 K": 1.04}}, "dielectric_response": {"method": "Perturbation theory in r²SCAN+rVV10 by our DFT code, on a shifted 2×2×2 mesh, with the ions' part from the harmonic modes at Γ. One soft mode can dominate that part in a cell.", "known_error": "These weren't themselves checked against measurements. In 356 oxide cells both constants were a median 2% above those of a method in VASP, whose static constant erred by about 25% against measured oxides. That one was 1.6 to 1.8 times too high for five of nine films with much La or Zr, and only 0.4 to 0.6 of the four highest measured constants, those of Nb₂O₅, SrTa₂O₆, LaLuO₃ and a bismuth borate.", "electronic_dielectric_constant": 4.42, "static_dielectric_constant": 18.4, "mean_born_charges_e": {"Al": 2.89, "Hf": 4.67, "N": -2.82, "O": -2.33}}, "run_times": ["r²SCAN+rVV10 relaxation, perturbation theory with a field and Allen–Feldman sums in our DFT code (100 atoms): 645 s on 16 vCPUs (AMD EPYC)."]}